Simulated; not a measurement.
{"formula": "ScCo2Al", "space_group": "P4/mmm", "property": "plasma frequency and Fermi velocity", "method": {"name": "r²SCAN", "program": "The DFT code and BoltzTraP2 26.3.1", "known_error": "In our tests on 28 metals, its plasma frequencies missed the measured ones by 13% in the median and were mostly too high, most of all in the magnets Fe and FeSn, at 1.7 and 2.6 times the measured."}, "notes": ["BoltzTraP2 interpolated the bands from 189 irreducible k-points. The sums over the Fermi surface are at 300 K, without spin–orbit coupling. The plasma frequency is Drude's, unscreened. All electrons are taken to have one mean free path λ, which isn't calculated. Correlations that make electrons heavier are left out.", "These are the figures of the magnetic order that is given, and can change much with that order.", "The remaining notes are on the crystal's structure and ground state.", "r²SCAN puts the magnetic metals Cr, Fe and Co too low in energy beside many of their compounds, so one that has been made can seem unstable, most of all where that element is among its competing phases.", "r²SCAN can give a metal moments that are too large, or that the real one lacks, and can choose the wrong order."], "caution": "The crystal's structure or ground state is in some doubt; see the notes after the results.", "values": {"plasma_frequency_eV": 3.52, "rms_fermi_velocity_1e5_m_per_s": 3.73, "resistivity_times_mean_free_path_1e-16_ohm_m2": 16.9, "lowest_plasma_frequency_eV": 3.27, "highest_plasma_frequency_eV": 3.63, "resistivity_times_mean_free_path_along_best_axis_1e-16_ohm_m2": 15.3, "resistivity_times_mean_free_path_along_worst_axis_1e-16_ohm_m2": 17.9}, "structure": {"cell": {"a": 4.228, "c": 2.974}, "sites": [["Sc", "1a", 0, 0, 0], ["Co", "2e", 0, 0.5, 0.5], ["Al", "1c", 0.5, 0.5, 0]], "relaxed_in": "r²SCAN", "starting_structure": "a calculated one from the Open Quantum Materials Database"}, "ground_state": {"method": "r²SCAN", "program": "dft", "energy_above_hull_meV_per_atom": 56, "magnetic_order": "antiferromagnetic"}, "notes_on_the_results": {"notes": ["The plasma frequency is 3.63 eV in the ab plane and 3.27 along c, with a root mean square of 3.52. On their own k-mesh, these sums have 0.45 states per eV and atom at the Fermi level.", "The resistivity times λ is 17.9 × 10⁻¹⁶ Ω m² in the ab plane and 15.3 along c, with a harmonic mean of 16.9.", "The remaining notes are on the crystal's structure and ground state.", "Another structure of this formula, one from the Materials Project in space group Fm-3m, lies 51 meV per atom below the crystal."]}, "run_times": {"this_property": ["r²SCAN single point with band energies, 3 runs (8 atoms, 2,028 k-points, spin-polarised): from 16 s (bands at 189 k-points) to 21 s (bands at 320 k-points) on 16 vCPUs (AMD EPYC), summing to 54 s.", "BoltzTraP2, band interpolation and Boltzmann transport, 2 runs (8 atoms, 12 bands): 7 s (75 irreducible k-points) and 7 s (189 irreducible k-points) on 4 vCPUs (AMD EPYC).", "Together these used 15 vCPU-minutes."]}}